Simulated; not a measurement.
{"formula": "Ba4ZrOs3O12", "space_group": "R-3m", "property": "magnetic ground state among collinear orders", "method": {"name": "r²SCAN", "program": "dft", "known_error": "On insulators without a U in our tests, it told rightly whether a magnet has a net moment or is an antiferromagnet in 124 of 135, missed measured ordered moments by 0.4 μB on average, and gave an order to 9 of 22 that really have none. Its competing phases and elements may have used any of our builds. Put on one zero, their energies agreed within 0.13 meV per atom in nine of ten, but about one magnetic run in fifty ended in another state."}, "notes": ["The moments are spins alone, and a site's is that within a sphere whose radius is about 0.4 of its atom's shortest bond. That holds only a third to three quarters of a 4d or 5d ion's spin.", "A label such as Os2 counts that element's sites, in the structure's order.", "The values with spin–orbit coupling rest on a further run, with no atom moved and the spins started along c. All the others leave it out.", "With spin–orbit coupling a gap in r²SCAN is usually too narrow, so it needn't be nearer the real one than the gap without.", "The magnetic orders were compared without spin–orbit coupling, which is strong on Os, and can change which is lowest."], "caution": "Some of these results are doubtful; see the notes after them.", "values": {"magnetic_order": "antiferromagnetic", "kind_of_order_is_decided_in_this_method": true, "net_moment_μB_per_formula_unit": 0.0, "site_moments_μB": {"Os2": [0.89, -0.89], "O1": [0.1, -0.1], "O2": [0.07, -0.07]}, "with_spin_orbit": {"sizes_of_spin_moments_μB": {"Os": {"from": 0.0, "to": 0.86}}}, "without_it_on_the_same_k_points": {"sizes_of_spin_moments_μB": {"Os": {"from": 0.0, "to": 0.89}}}, "list_of_orders": [{"order": "spins opposed in none of the Os2–Os2 pairs at 5.12 Å and 2/3 at 5.68 Å", "energy_meV_per_magnetic_atom": -6.8}, {"order": "the ground state's order (spins opposed in all of the Os2–Os2 pairs at 5.12 Å and all at 5.68 Å)", "energy_meV_per_magnetic_atom": -5.7}, {"order": "parallel spins", "energy_meV_per_magnetic_atom": 0}, {"order": "spins opposed in none of the Os2–Os2 pairs at 5.12 Å and all at 5.68 Å", "energy_meV_per_magnetic_atom": 9.3}]}, "structure": {"cell": {"a": 5.815, "c": 29.178}, "sites": [["Ba", "6c", 0, 0, 0.1296], ["Ba", "6c", 0, 0, 0.2862], ["Zr", "3a", 0, 0, 0], ["Os", "3b", 0, 0, 0.5], ["Os", "6c", 0, 0, 0.412], ["O", "18h", 0.1561, 0.8439, 0.4549], ["O", "18h", 0.1628, 0.8372, 0.6263]], "relaxed_in": "r²SCAN", "starting_structure": "a calculated one from the Open Quantum Materials Database"}, "ground_state": {"method": "r²SCAN", "program": "dft", "energy_above_hull_meV_per_atom": 25}, "notes_on_the_results": {"notes": ["By their coarse meshes of k-points, the list's energies can be several meV off.", "Spins are opposed in all of the Os2–Os2 pairs at 5.14 Å and in all at 5.69 Å. The spins form alternating (001) layers, 4.6 to 5.1 Å apart.", "This is the lowest state found from 16 collinear starts. The list's distances and energies, per magnetic atom, are from rougher runs with fewer k-points, on the structure relaxed from parallel spins. With the two compared states relaxed and with the full k-points, this state lies 10.8 meV per magnetic atom below parallel spins. The order that is lowest in the list has no final run to set against this one, so the pattern of the opposed spins is in doubt. The list leaves out the state without moments, which lies at +249. The atoms that count as magnetic here are 2/3 of the Os.", "The starting structure's symmetry leaves electrons in a partly filled degenerate level, which this order's lower symmetry splits. Parallel spins weren't found with the same distortion, so the small difference between the two may hold more than a coupling of the spins.", "Without a U, the gap in r²SCAN of a compound with moments on an open d shell can be several times too narrow.", "By the formula's charges, its Os has four 5d electrons, and in an octahedron spin–orbit coupling usually leaves such an ion with no moment (J = 0). So the real crystal may well have no moments on Os, and no order of them. In our tests K₂OsBr₆ and Ba₂YIrO₆ kept their moments even with the coupling, though both are really non-magnetic (Warzanowski et al., doi:10.1103/PhysRevB.108.125120, 2023; and Hammerath et al., arXiv:1707.06027, 2017)."]}}